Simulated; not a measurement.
{"formula": "LiNO3·3H2O", "space_group": "Cmcm", "property": "surface energy and band edges", "of": {"face": "(1 1 0)", "termination": "half a plane of Li, with 2 O at 0.97 Å beneath it as cut"}, "method": {"name": "r²SCAN+rVV10 on a slab, with HSE06 for the band edges that are marked so", "program": "dft", "known_error": "In our tests on ten faces, ionisation energies were on average 0.4 eV off in HSE06 and 0.8 in r²SCAN, and up to 1.1 and 1.7 too low (MgO), and seven faces' affinities 0.3 and 0.4 eV off on average, and up to 0.9 and 1.2; the surface energy is untested."}, "notes": ["Layers, chains or molecules can stay where the learned potential left them, with forces under the limit, so the outer atoms' moves are unsure.", "The cut leaves half of one plane on each side, and a face that ends in a whole plane can have very different values.", "The cut breaks 14.3 Li–O (2.05 to 2.15 Å) bonds per nm², for the two new faces together.", "The slab is bare and stoichiometric. A learned potential (PET-OMat) chose its cut and starting positions, from which r²SCAN+rVV10 relaxed it, with its middle held. A reconstruction may have been missed.", "The remaining notes are on the crystal's structure and ground state.", "The gap in r²SCAN+rVV10 is typically 20 to 30% too narrow, by our tests."], "caution": "Some of these results are doubtful; see the notes after them.", "values": {"surface_energy_J_per_m2": 0.28, "ionisation_energy_eV": 7.47, "electron_affinity_eV": 3.53, "ionisation_energy_hse06_eV": 8.48, "electron_affinity_hse06_eV": 3.03, "gap_at_face_eV": 3.94, "tensile_surface_stress_averaged_over_directions_N_per_m": -0.2, "outer_atoms_move_out_from_slab_middle_A": {"Li": -1.61}}, "structure": {"cell": {"a": 6.492, "b": 12.566, "c": 5.933}, "sites": [["Li", "4a", 0, 0, 0], ["N", "4c", 0, 0.2161, 0.25], ["H", "8f", 0, 0.3056, 0.6195], ["H", "8g", 0.186, 0.5408, 0.25], ["H", "8g", 0.2041, 0.4171, 0.25], ["O", "4c", 0, 0.3168, 0.25], ["O", "4c", 0, 0.6476, 0.25], ["O", "8f", 0, 0.1684, 0.066], ["O", "8g", 0.2152, 0.982, 0.25]], "relaxed_in": "r²SCAN+rVV10", "starting_structure": "a measured one from the Crystallography Open Database", "slab": {"atoms": 84, "thickness_A": 17.3, "surface_cell": {"a": 5.93, "b": 7.07, "gamma": 90.0}}}, "ground_state": {"method": "r²SCAN+rVV10", "program": "dft", "energy_above_hull_meV_per_atom": 1, "magnetic_order": "none"}, "notes_on_the_results": {"notes": ["Relaxing moves H atoms by up to 2.4 Å, so the values are of a face that has rearranged, and may no longer end as it was cut.", "Another cut of this face gives 0.24 J/m².", "The remaining notes are on the crystal's structure and ground state.", "Its volume ends 7% smaller than in the measured structure from which it began. The calculation leaves out thermal and zero-point expansion."]}, "run_times": {"this_property": ["The learned potential PET-OMat, first guess at the structure, which DFT may not use (28 atoms): 17 s on 4 vCPUs (AMD EPYC).", "The learned potential PET-OMat, screening and relaxations of candidate slabs, 4 runs: from 5.5 min (at most 128 atoms, 1 face) to 24 min (at most 128 atoms, 12 faces) on 16 vCPUs (AMD EPYC), summing to 48 min.", "r²SCAN+rVV10 relaxation in a fixed cell, 8 runs (cell with vacuum): from 24 s (56 atoms, 9 k-points, 11 steps) to 68 s (168 atoms, 6 k-points, 7 steps) on 16 vCPUs (AMD EPYC), summing to 5.9 min.", "r²SCAN+rVV10 single point, 13 runs: from 7 s (56 atoms, 30 k-points) to 40 s (168 atoms, 6 k-points, cell with vacuum) on 16 vCPUs (AMD EPYC), summing to 3.6 min.", "r²SCAN+rVV10 single point, 2 runs (28 atoms, 60 k-points): 11 to 14 s each on 4 vCPUs (AMD EPYC).", "r²SCAN+rVV10 single point with band energies, 4 runs (cell with vacuum): from 34 s (84 atoms, 12 k-points, bands at 22 k-points) to 63 s (168 atoms, 6 k-points, bands at 17 k-points) on 16 vCPUs (AMD EPYC), summing to 3.1 min.", "r²SCAN+rVV10 single point with band energies, 2 runs (28 atoms, 36 k-points, bands at 1 k-point): 7 to 9 s each on 4 vCPUs (AMD EPYC).", "HSE06 single point with band energies (28 atoms, 36 k-points, bands at 2 k-points): 18 s on 16 vCPUs (Intel Xeon).", "HSE06 single point, 4 runs (cell with vacuum): from 34 s (56 atoms, 6 k-points) to 69 s (112 atoms, 4 k-points) on 16 vCPUs, summing to 3.3 min.", "Together these used 17 vCPU-hours.", "These runs were for 4 cuts of its faces together."]}}